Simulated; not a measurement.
{"formula": "EuYbSi4N7", "space_group": "P6_3mc", "property": "lattice thermal conductivity", "of": {"temperature_K": 300}, "method": {"name": "the phonons' Boltzmann equation by relaxation times, with three-phonon and isotope scattering but none by electrons or spins, and wave-like tunnelling between branches, on forces from r²SCAN", "program": "The DFT code and phono3py 4.13, with our own scripts for the force constants", "known_error": "In our tests near 300 K, some in PBEsol, crystals that were too anharmonic for this method or had imaginary modes came out at 0.3 to 4 times the measured value."}, "notes": ["The forces are those of the antiferromagnetic state that was calculated, at 0 K. Heat that the spins carry is left out, and so is their scattering of phonons. That scattering would lower the lattice's part, above all where the spins are disordered. In r²SCAN the crystal has no gap, or one of under 0.1 eV. Heat that electrons carry, which is most of a good metal's, is left out, and so is their scattering of phonons. In our test, InAs, InSb and black phosphorus, whose calculated gaps are under 0.1 eV, came within 13% of their measured conductivities. Cu, TiC and θ-TaN came within 15% of the lattice's part in published calculations that have that scattering, but W was 4 times as high. Al was about 2 to 3.5 times as high as published even without it. TiN, HfN, TaC and NbC, which were checked for their high values, were 4 to 9 times as high as published lattice parts.", "An element's sites are numbered in the order in which the structure lists them.", "The supercells' electrons are smeared by 0.2 eV, which weakens any anomaly that comes from the Fermi surface.", "The values leave out spin–orbit coupling.", "The remaining notes are on the crystal's structure and ground state.", "r²SCAN can make the volume of a compound of divalent Eu 5% too small. r²SCAN binds trivalent Yb too weakly, by about 0.6 eV for each Yb atom beyond its usual error, and divalent YbCl₂ by 0.4, in our tests against measurement. It also puts Yb's filled 4f levels too high, which narrows the gap of a compound of divalent Yb or closes it.", "r²SCAN can give a metal moments that are too large, or that the real one lacks, and can choose the wrong order."], "caution": "Some of these results are doubtful; see the notes after them.", "values": {"conductivity_W_per_m_K": null}, "structure": {"cell": {"a": 5.978, "c": 9.774}, "sites": [["Eu", "2b", "1/3", "2/3", 0], ["Yb", "2b", "1/3", "2/3", 0.3654], ["Si", "2a", 0, 0, 0.44], ["Si", "6c", 0.1735, 0.8265, 0.6742], ["N", "2a", 0, 0, 0.2497], ["N", "6c", 0.1534, 0.8466, 0.5008], ["N", "6c", 0.4897, 0.5103, 0.7257]], "relaxed_in": "r²SCAN", "starting_structure": "a measured one from the Crystallography Open Database"}, "ground_state": {"method": "r²SCAN", "program": "dft", "energy_above_hull_meV_per_atom": 0, "magnetic_order": "antiferromagnetic", "kind_of_order_is_decided_in_this_method": false}, "notes_on_the_results": {"notes": ["The conductivity isn't settled, since the fitted force constants give imaginary phonons, among them one of 119i cm⁻¹ at Γ, moving the atoms mostly perpendicular to c, with 88% of its kinetic energy on N (80% on N2) and 12% on Si (12% on Si2). That may be the fit's error or a real instability.", "With the imaginary modes simply left out, phono3py gives 3.7 W/(m K) at 300 K, as a mean over directions, with principal values from 3.7 to 3.8. That is by relaxation times and tunnelling, and without four-phonon scattering. It may be far off, and counts as no value. In our test in DFT, five real crystals with modes of up to 110i cm⁻¹ came out at 0.3 to 1.9 times their measured conductivities.", "Its stability wasn't tested further by a spectrum from frozen waves.", "The remaining notes are on the crystal's structure and ground state.", "The magnetic order is undecided, since the lowest states are too close to rank with confidence.", "Its orbitals stay ordered only under a strain of 1.5%, more than they cause, so that was kept, and its energy is a little above its minimum.", "A distortion to a lower symmetry shifts atoms by up to 0.01 Å, which is averaged out in the structure that is given.", "The ground state's Fermi level lies about 0.1 eV below a gap of about 1.8 eV, with 2 holes between them for every 26 atoms. r²SCAN puts europium's filled 4f states too high, which often closes a gap. In that functional the crystal's electrons nearly fill whole bands, so the real one may well be a semiconductor.", "A further run with spin–orbit coupling ended with markedly other moments than the ground state's, which may or may not be the coupling's doing."]}, "run_times": {"this_property": ["Drawing of randomly displaced supercells: 2 s on 4 vCPUs (AMD EPYC).", "r²SCAN single point, 58 runs (spin-polarised): from 2.0 min (78 atoms, 24 k-points) to 14 min (130 atoms, 48 k-points) on 16 vCPUs (AMD EPYC), summing to 4.4 h.", "phono3py, harmonic phonons, after a fit of force constants to given forces (26 atoms, 245 q-points): 3.7 min on 16 vCPUs (AMD EPYC).", "phono3py, phonon Boltzmann transport by relaxation times with three-phonon scattering, after a fit of force constants to given forces (26 atoms, 245 q-points): 4.9 min on 16 vCPUs (AMD EPYC).", "Together these used 73 vCPU-hours."]}}